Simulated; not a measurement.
{"formula": "ScNiSb", "space_group": "F-43m", "property": "point defect", "of": {"defect": "Ge on Sb's site"}, "method": {"name": "r²SCAN supercell at one k-point, searched from several starting structures in PBEsol, corrected for its size, and set against HSE06's band edges", "program": "VASP 6.6.1, with our DFT code for the band edges and the permittivity, and pydefect 0.10.1 for the correction", "known_error": "Twenty-four acceptors' levels were 0.26 eV from measured ones on average, and mostly too deep; formation energies were 0.5 eV off for Schottky and Frenkel pairs, nearly all in halides, and a like calculation of neutral oxygen vacancies was 0.8 eV off."}, "notes": ["Charges from +1 to −1 were calculated, in a supercell of 48 atoms whose images lie 10.5 Å apart. There, at one mean-value k-point, away from Γ, VASP relaxed eight defect structures with PBEsol, and then, with r²SCAN, the best at each charge that the defect held. A relaxation stops, often at its first step in the second functional, once it is predicted to gain under 4 meV more in the first or 8 meV in the second, and that gain is counted. One that runs out of steps may have up to 50 meV left. The size correction (after Kumagai and Oba) uses a static permittivity of 21.", "This method can miss carriers that trap themselves on low-spin Co in its oxides, so it may miss one on Ni here, and a shallow level may in truth be deep.", "Only the nearest neighbours are listed, so longer bonds may be left out."], "caution": "The crystal's structure or ground state is in some doubt; see the notes after the results.", "values": {"host_band_gap_eV": 0.39, "stable_charges": [0, -1], "transition_levels": [{"charges": "0/-1", "above_valence_band_eV": 0.02, "below_conduction_band_eV": 0.37, "kind": "shallow acceptor"}], "formation_energy_with_fermi_level_at_valence_band_top_eV": {"0": 0.26, "-1": 0.28}, "formation_energy_with_fermi_level_in_mid_gap_eV": 0.08, "growth_for_these_energies": {"favours_the_defect": "most", "chemical_potentials_from_elements_at_0_K_eV": {"Ge": -0.05, "Sb": -0.46}, "in_equilibrium_with": ["solid ScNiGe from the Materials Project"]}}, "structure": {"cell": {"a": 6.077}, "sites": [["Sc", "4a", 0, 0, 0], ["Ni", "4c", 0.25, 0.25, 0.25], ["Sb", "4b", 0.5, 0.5, 0.5]], "relaxed_in": "r²SCAN", "starting_structure": "a calculated one from the Materials Project"}, "ground_state": {"method": "r²SCAN", "program": "our DFT code", "energy_above_hull_meV_per_atom": 0, "magnetic_order": "none"}, "notes_on_the_results": {"notes": ["Aligned by the mean electrostatic potential, HSE06's valence-band top lies 0.04 eV below r²SCAN's, and its conduction-band bottom 0.01 eV above r²SCAN's, whose gap is 0.34 eV with the supercell's settings. These values leave out spin–orbit coupling, which narrows the ground state's gap by 0.03 eV. Unless it is said below, a deep level stays put while those edges move, so its depth changes by that edge's shift.", "The level (0/−1) is shallow: no deeper state of its hole was found by a search that began in PBEsol, and a hydrogen-like model with a calculated band mass of 0.69 free-electron masses binds it by roughly 0.022 eV.", "At a charge of −1, it has 4 Ni at 2.60 Å and 6 Sc at 2.96 Å, where Sb had 4 Ni at 2.63 Å and 6 Sc at 3.04 Å.", "With the Fermi level less than 0.11 eV below the conduction-band bottom its energy is below zero, so it would form until it had pushed the Fermi level back.", "The remaining notes are on the crystal's structure and ground state.", "Without spin–orbit coupling, a narrow gap in r²SCAN of a compound of Sb, Te, Hg or Tl can be too wide as well as too narrow."]}, "run_times": {"this_property": ["Our DFT code, r²SCAN single point (3 atoms, 6×6×6 k-mesh): 3 s on 4 vCPUs (Intel Xeon Platinum 8488C).", "Our DFT code, HSE06 single point with band energies (3 atoms, 7×7×7 k-mesh, bands at 2 k-points): 16 s on 16 vCPUs (AMD EPYC).", "Our DFT code, r²SCAN single point with band energies (3 atoms, 7×7×7 k-mesh, bands at 4 k-points): 9 s on 4 vCPUs (AMD EPYC).", "Our DFT code, r²SCAN DFPT Γ-point phonons, permittivity and Born charges with their ground state (3 atoms, 7×7×7 k-mesh, further k-points of its own for the field's response): 14 s on 4 vCPUs (AMD EPYC).", "pydefect, finite-size charge corrections, 7 runs: 1 to 3 s each on 4 vCPUs, summing to 13 s.", "Its runs, timed or not, include those on the perfect crystal, and any on an element, but not those behind its hull of competing phases."]}}